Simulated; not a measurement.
{"material": "Pt(001) on K-ended KMgF₃(001) (cubic perovskite structure)", "family": "metal films on oxides and halides", "design": {"metal": "Pt(001)", "substrate": "KMgF3(001):K"}, "interface": "Pt(001) on K-ended KMgF₃(001) (cubic perovskite structure)", "metal_structure": "fcc", "model": "A clean film on a clean face, at 0 K. It is strained to a common cell with at least six of its atoms to a layer, and never to a smaller one or a multiple of that, even where the two lattices match, so it usually meets the face at many different sites. The work of adhesion is the work to part them, or twice the metal's surface energy if that is less. The contact angle follows from it by the Young–Dupré equation.", "method": "r²SCAN+rVV10 with PAW at 450 eV, in the DFT code. The learned potential PET-MAD searched for the face's reconstruction and the film's placing, and DFT relaxed the lowest that it found, with the ceramic's lower half held and the film's outer layers rigid. There is no dipole correction. Each material's crystal and surface energy, and an insulator's band edges, were calculated once beforehand, and aren't among this design's timed runs.", "check_against_measurements": {"summary": "The work of adhesion was compared with published wetting, mostly read at second hand (Harding 1970, Ogino 1973, Li 1992, Gladkikh 2015, and others). Nearly all is of liquid drops, whose works were divided by 0.78, the median ratio of the liquids' measured tensions to the calculated surface energies. On 46 pairs, changes were 0.73 J/m² off, against 0.84 for predicting none, but changes of substrate alone were no better than predicting none, and Fe, Co and Ni on silica came out about 1 J/m² too low. So the least change is supported only for a change of metal. A single contact angle, fitted to all pairs, does better, at 0.60. Pairs that reacted in the laboratory were left out, though some are allowed here, such as Ti on MgO. The angle was not scored, and the height and the barrier are unchecked. Three pairs that were found later, on Y₂O₃ and BaTiO₃, were missed by 0.4 to 0.6 J/m², and leave those figures nearly as they are. Only 16 of the listed crystals were compared, so the rest are unchecked, as are films of Sb, Bi and compounds.", "properties": {"work of adhesion": {"bar": "missed, with an error in a change of 0.73 J/m² where at most 0.45 was allowed, and 73% of signs right where 80% were needed", "least_change_taken_as_resolved": "0.8 J/m²"}}, "failed": {"a work of adhesion's change between two substrates": "an error in a change of 0.68 J/m², against a bar of 0.45 and 0.60 for predicting no change"}}, "warnings": ["This face's ending names its highest atoms, or an ionic crystal's highest cation, which needn't make up its whole outer plane."], "work_of_adhesion_J_per_m2": 0.41, "work_to_part_J_per_m2": 0.41, "work_to_part_before_sides_relax_J_per_m2": 0.43, "work_to_part_by_PET_MAD_J_per_m2": 0.13, "given_back_as_sides_relax_J_per_m2": {"film": 0.01, "ceramic": 0.01}, "contact_angle_degrees": 147, "metal_surface_energy_J_per_m2": 2.5, "ceramic_surface_energy_mean_of_both_faces_J_per_m2": 0.71, "first_layer_above_highest_ceramic_atom_angstrom": 2.9, "first_layer_to_nearest_ceramic_atom": {"Pt–K": {"least_angstrom": 3.18, "mean_angstrom": 3.45, "film_atoms": 10, "film_atoms_near_the_least": 6, "near_means_within_angstrom": 0.35}, "Pt–F": {"least_angstrom": 2.85, "mean_angstrom": 3.34, "film_atoms": 10, "film_atoms_near_the_least": 3, "near_means_within_angstrom": 0.35}, "Pt–Mg": {"least_angstrom": 4.85, "mean_angstrom": 5.18, "film_atoms": 10, "film_atoms_near_the_least": 6, "near_means_within_angstrom": 0.35}}, "in_the_top_angstrom_of_a_cell_of_the_bare_face": "1 F and 1 K", "area_angstrom2": 78.5, "film_principal_strains": [0.0093, 0.0093], "angle_as_laid_between_film_shortest_in_plane_bond_and_face_shortest_repeat_degrees": 8.1, "k_mesh": [3, 3, 1], "electron_barrier_with_HSE06_edges_eV": 6.14, "ceramic_HSE06_gap_on_its_mesh_eV": 9.72, "barrier_range_over_the_middle_atoms_eV": 0.12, "barrier_definition": "The bulk's HSE06 conduction edge, lined up on the electrostatic potential at the slab's middle atoms, less the slab's r²SCAN+rVV10 Fermi level. The range is the span of those atoms' line-ups. That span is between single sites of a thin, relaxed slab, and isn't the mean's error. In 173 test designs the innermost atoms alone moved the mean by at most about 0.25 eV.", "bulk_HSE06_and_r2SCAN_edges_seconds_on_16_CPUs": 21, "crystals": ["KMgF₃ is indexed in Pm-3m, with a = 3.962 Å, as DFT relaxed it. It started from the Crystallography Open Database's entry 9006966, which PET-MAD relaxed first."], "structure_relaxed_by_PET_MAD": {"cell_angstrom": [[3.962, 7.924, 0.0], [-7.924, 3.962, 0.0], [0.0, 0.0, 30.013]], "elements": ["K", "K", "K", "K", "K", "F", "F", "F", "F", "F", "Mg", "Mg", "Mg", "Mg", "Mg", "F", "F", "F", "F", "F", "F", "F", "F", "F", "F", "K", "K", "K", "K", "K", "F", "F", "F", "F", "F", "Mg", "Mg", "Mg", "Mg", "Mg", "F", "F", "F", "F", "F", "F", "F", "F", "F", "F", "K", "K", "K", "K", "K", "F", "F", "F", "F", "F", "Mg", "Mg", "Mg", "Mg", "Mg", "F", "F", "F", "F", "F", "F", "F", "F", "F", "F", "Pt", "Pt", "Pt", "Pt", "Pt", "Pt", "Pt", "Pt", "Pt", "Pt", "Pt", "Pt", "Pt", "Pt", "Pt", "Pt", "Pt", "Pt", "Pt", "Pt", "Pt", "Pt", "Pt", "Pt", "Pt", "Pt", "Pt", "Pt", "Pt", "Pt", "Pt", "Pt", "Pt", "Pt", "Pt", "Pt", "Pt", "Pt", "Pt", "Pt"], "positions_angstrom": [[-3.961, 3.961, 15.475], [-3.961, 7.918, 15.473], [-7.925, 3.957, 15.458], [-0.006, 3.967, 15.486], [0.013, 7.907, 15.476], [-1.975, 1.986, 15.496], [-1.964, 5.95, 15.5], [-1.968, 9.902, 15.495], [-5.956, 5.947, 15.496], [1.97, 5.93, 15.504], [-1.98, 1.981, 13.532], [-1.979, 5.943, 13.532], [-1.977, 9.903, 13.535], [-5.944, 5.943, 13.533], [1.981, 5.939, 13.534], [-3.959, 1.979, 13.481], [-3.961, 5.942, 13.493], [-3.962, 9.902, 13.494], [-0.0, 1.979, 13.478], [0.002, 5.941, 13.48], [-1.982, 3.963, 13.487], [-1.98, 7.922, 13.486], [-5.943, 3.96, 13.484], [1.981, 3.961, 13.485], [1.983, 7.92, 13.493], [-3.962, 3.96, 11.548], [-3.96, 7.922, 11.548], [0.002, -0.004, 11.548], [0.001, 3.96, 11.548], [0.001, 7.922, 11.548], [-1.982, 1.979, 11.51], [-1.983, 5.943, 11.51], [-1.985, 9.903, 11.51], [-5.939, 5.944, 11.51], [1.983, 5.944, 11.511], [-1.981, 1.981, 9.528], [-1.981, 5.943, 9.528], [-1.981, 9.905, 9.528], [-5.943, 5.943, 9.528], [1.981, 5.943, 9.528], [-3.962, 1.981, 9.528], [-3.962, 5.943, 9.528], [-3.962, 9.905, 9.528], [0.0, 1.981, 9.528], [0.0, 5.943, 9.528], [-1.981, 3.962, 9.528], [-1.981, 7.924, 9.528], [-5.943, 3.962, 9.528], [1.981, 3.962, 9.528], [1.981, 7.924, 9.528], [-3.962, 3.962, 7.5], [-3.962, 7.924, 7.5], [-7.924, 3.962, 7.5], [0.0, 3.962, 7.5], [0.0, 7.924, 7.5], [-1.981, 1.981, 7.549], [-1.981, 5.943, 7.549], [-1.981, 9.905, 7.549], [-5.943, 5.943, 7.549], [1.981, 5.943, 7.549], [-1.981, 1.981, 5.614], [-1.981, 5.943, 5.614], [-1.981, 9.905, 5.614], [-5.943, 5.943, 5.614], [1.981, 5.943, 5.614], [-3.962, 1.981, 5.5], [-3.962, 5.943, 5.5], [-3.962, 9.905, 5.5], [0.0, 1.981, 5.5], [0.0, 5.943, 5.5], [-1.981, 3.962, 5.5], [-1.981, 7.924, 5.5], [-5.943, 3.962, 5.5], [-5.943, 7.924, 5.5], [1.981, 7.924, 5.5], [-5.65, 15.146, 18.696], [-6.028, 12.37, 18.704], [-6.424, 9.595, 18.636], [-2.867, 14.736, 18.691], [-8.418, 15.541, 18.762], [-8.808, 12.777, 18.715], [-9.209, 10.0, 18.644], [-3.253, 11.97, 18.752], [-11.576, 13.166, 18.724], [-8.02, 18.308, 18.719], [-4.048, 16.34, 20.568], [-4.454, 13.568, 20.605], [-4.869, 10.779, 20.601], [-5.254, 8.02, 20.592], [-6.807, 16.73, 20.602], [-7.217, 13.942, 20.612], [-7.626, 11.162, 20.576], [-9.601, 17.137, 20.622], [-10.003, 14.339, 20.626], [-10.391, 11.563, 20.599], [-5.639, 15.139, 22.55], [-6.036, 12.366, 22.55], [-6.432, 9.592, 22.55], [-2.866, 14.743, 22.55], [-8.413, 15.536, 22.55], [-8.809, 12.762, 22.55], [-9.205, 9.988, 22.55], [-3.262, 11.97, 22.55], [-11.583, 13.158, 22.55], [-8.017, 18.309, 22.55], [-4.054, 16.328, 24.513], [-4.451, 13.554, 24.513], [-4.847, 10.781, 24.513], [-5.243, 8.007, 24.513], [-6.828, 16.724, 24.513], [-7.224, 13.951, 24.513], [-7.62, 11.177, 24.513], [-9.601, 17.12, 24.513], [-9.998, 14.347, 24.513], [-10.394, 11.573, 24.513]]}, "structure_relaxed_by_DFT": {"cell_angstrom": [[3.962, 7.924, 0.0], [-7.924, 3.962, 0.0], [0.0, 0.0, 30.013]], "elements": ["K", "K", "K", "K", "K", "F", "F", "F", "F", "F", "Mg", "Mg", "Mg", "Mg", "Mg", "F", "F", "F", "F", "F", "F", "F", "F", "F", "F", "K", "K", "K", "K", "K", "F", "F", "F", "F", "F", "Mg", "Mg", "Mg", "Mg", "Mg", "F", "F", "F", "F", "F", "F", "F", "F", "F", "F", "K", "K", "K", "K", "K", "F", "F", "F", "F", "F", "Mg", "Mg", "Mg", "Mg", "Mg", "F", "F", "F", "F", "F", "F", "F", "F", "F", "F", "Pt", "Pt", "Pt", "Pt", "Pt", "Pt", "Pt", "Pt", "Pt", "Pt", "Pt", "Pt", "Pt", "Pt", "Pt", "Pt", "Pt", "Pt", "Pt", "Pt", "Pt", "Pt", "Pt", "Pt", "Pt", "Pt", "Pt", "Pt", "Pt", "Pt", "Pt", "Pt", "Pt", "Pt", "Pt", "Pt", "Pt", "Pt", "Pt", "Pt"], "positions_angstrom": [[-3.964, 3.964, 15.384], [-3.962, 7.92, 15.4], [-7.923, 3.963, 15.39], [-0.008, 3.954, 15.4], [0.007, 7.932, 15.4], [-1.976, 1.989, 15.497], [-1.944, 5.949, 15.533], [-1.974, 9.892, 15.482], [-5.96, 5.963, 15.491], [1.948, 5.92, 15.546], [-1.98, 1.981, 13.517], [-1.975, 5.945, 13.526], [-1.982, 9.902, 13.518], [-5.945, 5.946, 13.518], [1.976, 5.939, 13.529], [-3.96, 1.98, 13.479], [-3.956, 5.944, 13.508], [-3.97, 9.904, 13.506], [-0.002, 1.98, 13.478], [0.002, 5.943, 13.498], [-1.98, 3.966, 13.496], [-1.982, 7.919, 13.488], [-5.944, 3.963, 13.486], [1.981, 3.966, 13.489], [1.981, 7.918, 13.509], [-3.962, 3.963, 11.507], [-3.962, 7.924, 11.508], [-0.001, -0.001, 11.507], [0.0, 3.963, 11.505], [-0.0, 7.924, 11.506], [-1.981, 1.978, 11.518], [-1.98, 5.941, 11.521], [-1.988, 9.904, 11.518], [-5.936, 5.946, 11.518], [1.98, 5.946, 11.522], [-1.981, 1.981, 9.528], [-1.981, 5.943, 9.528], [-1.981, 9.905, 9.528], [-5.943, 5.943, 9.528], [1.981, 5.943, 9.528], [-3.962, 1.981, 9.528], [-3.962, 5.943, 9.528], [-3.962, 9.905, 9.528], [0.0, 1.981, 9.528], [0.0, 5.943, 9.528], [-1.981, 3.962, 9.528], [-1.981, 7.924, 9.528], [-5.943, 3.962, 9.528], [1.981, 3.962, 9.528], [1.981, 7.924, 9.528], [-3.962, 3.962, 7.5], [-3.962, 7.924, 7.5], [-7.924, 3.962, 7.5], [0.0, 3.962, 7.5], [0.0, 7.924, 7.5], [-1.981, 1.981, 7.549], [-1.981, 5.943, 7.549], [-1.981, 9.905, 7.549], [-5.943, 5.943, 7.549], [1.981, 5.943, 7.549], [-1.981, 1.981, 5.614], [-1.981, 5.943, 5.614], [-1.981, 9.905, 5.614], [-5.943, 5.943, 5.614], [1.981, 5.943, 5.614], [-3.962, 1.981, 5.5], [-3.962, 5.943, 5.5], [-3.962, 9.905, 5.5], [0.0, 1.981, 5.5], [0.0, 5.943, 5.5], [-1.981, 3.962, 5.5], [-1.981, 7.924, 5.5], [-5.943, 3.962, 5.5], [-5.943, 7.924, 5.5], [1.981, 7.924, 5.5], [-5.651, 15.136, 18.433], [-6.032, 12.368, 18.445], [-6.421, 9.593, 18.345], [-2.868, 14.728, 18.43], [-8.422, 15.538, 18.512], [-8.811, 12.775, 18.464], [-9.22, 9.995, 18.362], [-3.259, 11.962, 18.509], [-11.575, 13.16, 18.474], [-8.026, 18.305, 18.47], [-4.049, 16.344, 20.293], [-4.456, 13.569, 20.339], [-4.874, 10.775, 20.334], [-5.261, 8.02, 20.323], [-6.805, 16.727, 20.334], [-7.218, 13.94, 20.345], [-7.627, 11.154, 20.304], [-9.603, 17.134, 20.356], [-10.003, 14.338, 20.362], [-10.388, 11.559, 20.332], [-5.642, 15.139, 22.238], [-6.038, 12.366, 22.238], [-6.434, 9.592, 22.238], [-2.868, 14.743, 22.238], [-8.415, 15.535, 22.238], [-8.812, 12.762, 22.238], [-9.208, 9.988, 22.238], [-3.264, 11.969, 22.238], [-11.585, 13.158, 22.238], [-8.019, 18.309, 22.238], [-4.057, 16.328, 24.2], [-4.453, 13.554, 24.2], [-4.849, 10.781, 24.2], [-5.246, 8.007, 24.2], [-6.83, 16.724, 24.2], [-7.227, 13.95, 24.2], [-7.623, 11.177, 24.2], [-9.604, 17.12, 24.2], [-10.0, 14.347, 24.2], [-10.396, 11.573, 24.2]]}, "run_times": ["search of a film's placings with PET-MAD (115 atoms): 90 s on 16 vCPUs (AMD EPYC).", "r²SCAN+rVV10 relaxation of a slab, 5 runs (40 to 115 atoms): 32 to 561 s each on 16 vCPUs (AMD EPYC, Intel Xeon).", "r²SCAN+rVV10 levels of a slab (115 atoms): 71 s on 16 vCPUs (AMD EPYC)."]}